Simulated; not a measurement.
{"series": "PtSSe (Se–Pt–S from the bottom) on one layer, parallel, on a common lattice", "what_changes": "the lower layer", "about": "These values are gathered from the members' own records, and the series may have further members that aren't given here. A pair of members is compared in the methods that have both. The methods disagree on it if two put it in opposite orders, each by more than any stated margin, and it's otherwise too close to tell if one is within that margin. Signs are counted likewise. A percentage is null where the mean size is within the margin. Agreement between methods doesn't show that they're right.", "quantities": [{"quantity": "the size of the change in the potential's step between the two hollow stackings, in mV", "methods_and_checks": ["Plane-wave PAW DFT in VASP, for free-standing layers with static nuclei, each in its method's own structure. Any values in HSE06 or the RPA are instead single points on the r²SCAN+rVV10 structures. Each layer's type of structure is assumed, and it may never have been made in that form. r²SCAN+rVV10's steps are 10% off measured ones in bilayers and 20% in thicker stacks, for BN and dichalcogenides. It puts MoS₂'s above those of WS₂, MoSe₂ and WSe₂, where the one study of all four puts it lowest. Barriers, binding energies and gaps weren't checked against measurements, and the one wall's width that was is 51% too large. "], "members": [{"member": "GaS", "r²SCAN+rVV10": 75.5, "LDA": 122.7, "HSE06-D3(BJ)": 66.6}, {"member": "H-MoTe₂", "r²SCAN+rVV10": 134.8, "LDA": 201.4, "HSE06-D3(BJ)": 134.3}, {"member": "HfS₂", "r²SCAN+rVV10": 36.9, "LDA": 68.8, "HSE06-D3(BJ)": 48.4}, {"member": "PtSe₂", "r²SCAN+rVV10": 7.8, "LDA": 20.3, "HSE06-D3(BJ)": 7.5}, {"member": "PtS₂", "r²SCAN+rVV10": 48.6, "LDA": 95.2, "HSE06-D3(BJ)": 41.7}, {"member": "SnS₂", "r²SCAN+rVV10": 82.0, "LDA": 99.9, "HSE06-D3(BJ)": 76.9}, {"member": "ZrS₂", "r²SCAN+rVV10": 25.9, "LDA": 57.6, "HSE06-D3(BJ)": 42.4}], "agreement": {"margin": 1.0, "all methods": {"on_each_member's_sign": {"agree": 7, "disagree": 0}, "on_each_pair's_order": {"agree": 18, "disagree": 2, "too_close_to_tell": 1}}, "LDA against r²SCAN+rVV10": {"on_each_member's_sign": {"agree": 7, "disagree": 0}, "on_each_pair's_order": {"agree": 20, "disagree": 1}, "mean_difference": 36.3, "mean_absolute_difference_as_percent_of_the_mean_size": 61.8, "mean_absolute_difference_in_changes_between_members_as_percent_of_their_mean_size": 44.3}, "HSE06-D3(BJ) against r²SCAN+rVV10": {"on_each_member's_sign": {"agree": 7, "disagree": 0}, "on_each_pair's_order": {"agree": 19, "disagree": 1, "too_close_to_tell": 1}, "mean_difference": 0.9, "mean_absolute_difference_as_percent_of_the_mean_size": 12.1, "mean_absolute_difference_in_changes_between_members_as_percent_of_their_mean_size": 22.2}}}, {"quantity": "the barrier to sliding out of the lower hollow, in meV per cell"}, {"quantity": "the binding energy, in meV/Å²"}, {"quantity": "the spacing in the lower hollow, in Å", "methods_and_checks": ["Plane-wave PAW DFT in VASP, for free-standing layers with static nuclei, each in its method's own structure. Any values in HSE06 or the RPA are instead single points on the r²SCAN+rVV10 structures. Each layer's type of structure is assumed, and it may never have been made in that form. r²SCAN+rVV10's steps are 10% off measured ones in bilayers and 20% in thicker stacks, for BN and dichalcogenides. It puts MoS₂'s above those of WS₂, MoSe₂ and WSe₂, where the one study of all four puts it lowest. Barriers, binding energies and gaps weren't checked against measurements, and the one wall's width that was is 51% too large. "], "members": [{"member": "GaS", "r²SCAN+rVV10": 3.182, "LDA": 2.961}, {"member": "H-MoTe₂", "r²SCAN+rVV10": 3.32, "LDA": 3.034}, {"member": "HfS₂", "r²SCAN+rVV10": 3.072, "LDA": 2.787}, {"member": "PtSSe (S–Pt–Se from the bottom)", "r²SCAN+rVV10": 3.08, "LDA": 2.524}, {"member": "PtSe₂", "r²SCAN+rVV10": 2.973, "LDA": 2.409}, {"member": "PtS₂", "r²SCAN+rVV10": 2.925, "LDA": 2.352}, {"member": "SnS₂", "r²SCAN+rVV10": 3.09, "LDA": 2.799}, {"member": "ZrS₂", "r²SCAN+rVV10": 3.012, "LDA": 2.713}], "agreement": {"margin": 0.005, "all methods": {"on_each_member's_sign": {"agree": 8, "disagree": 0}, "on_each_pair's_order": {"agree": 25, "disagree": 3}}, "LDA against r²SCAN+rVV10": {"on_each_member's_sign": {"agree": 8, "disagree": 0}, "on_each_pair's_order": {"agree": 26, "disagree": 2}, "mean_difference": -0.384, "mean_absolute_difference_as_percent_of_the_mean_size": 12.5, "mean_absolute_difference_in_changes_between_members_as_percent_of_their_mean_size": 115.4}}}, {"quantity": "the gap in the hollow that is lower in r²SCAN+rVV10, in eV", "methods_and_checks": ["Plane-wave PAW DFT in VASP, for free-standing layers with static nuclei, each in its method's own structure. Any values in HSE06 or the RPA are instead single points on the r²SCAN+rVV10 structures. Each layer's type of structure is assumed, and it may never have been made in that form. r²SCAN+rVV10's steps are 10% off measured ones in bilayers and 20% in thicker stacks, for BN and dichalcogenides. It puts MoS₂'s above those of WS₂, MoSe₂ and WSe₂, where the one study of all four puts it lowest. Barriers, binding energies and gaps weren't checked against measurements, and the one wall's width that was is 51% too large. "], "members": [{"member": "GaS", "r²SCAN+rVV10": 1.731, "LDA": 1.435, "HSE06": 2.268}, {"member": "H-MoTe₂", "r²SCAN+rVV10": 1.103, "LDA": 0.908, "HSE06": 1.421}, {"member": "HfS₂", "r²SCAN+rVV10": 0.78, "LDA": 0.389, "HSE06": 1.197}, {"member": "PtSSe (S–Pt–Se from the bottom)", "r²SCAN+rVV10": 1.239, "LDA": 0.55, "HSE06": 1.684}, {"member": "PtSe₂", "r²SCAN+rVV10": 0.961, "LDA": 0.307, "HSE06": 1.365}, {"member": "PtS₂", "r²SCAN+rVV10": 1.152, "LDA": 0.549, "HSE06": 1.637}, {"member": "SnS₂", "r²SCAN+rVV10": 0.783, "LDA": 0.455, "HSE06": 1.26}, {"member": "ZrS₂", "r²SCAN+rVV10": 0.621, "LDA": 0.3, "HSE06": 1.015}]}]}